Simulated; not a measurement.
{"formula": "BaNd2ZnS5", "space_group": "I4/mcm", "property": "lattice thermal conductivity", "of": {"temperature_K": 300}, "method": {"name": "the phonons' Boltzmann equation with three-phonon, four-phonon and isotope scattering, and wave-like tunnelling between branches, on forces from r²SCAN", "program": "Our DFT code, phono3py 4.13 and FourPhonon 1.3, with our own scripts for the force constants", "known_error": "In our test of r²SCAN near 300 K on 44 crystals that are bonded in three dimensions, it lay typically 13% above single crystals' measured values and 50% above polycrystals', and one in ten was off by a factor of 2."}, "notes": ["The conductivity is a mean over directions, for the perfect lattice as it is at 0 K, whether or not that survives to this temperature.", "The force constants were fitted to the forces in 66 randomly displaced supercells, with Born charges found by perturbation theory in our DFT code with r²SCAN.", "The strongest bonds set the cubic forces' share, which says little of a loosely held atom.", "The carriers' medians are weighted by the heat that each mode carries, and that of the free path needn't be the product of the other two. These medians follow whichever modes still carry the heat, so more scattering can raise them.", "Branches are counted from the lowest at each wavevector.", "The phonons' mesh has 490 wavevectors, and a listed mode's share of the heat is that of all its equivalent wavevectors together. The modes nearest Γ also stand for the longer waves that the mesh misses, so their shares, and those of the lowest frequencies, depend on the mesh.", "Tunnelling between branches is in the conductivity, and is left out of the shares of the heat and of the medians.", "The 4f levels of Nd, which scatter phonons and hold heat in a real crystal, are left out.", "An element's sites are numbered in the order in which the structure lists them.", "Wavevectors q are in the reciprocal axes of the conventional cell.", "Our tests of these vibrations against measurement had no crystal with a partly filled 4f shell in the core.", "The remaining notes are on the crystal's structure and ground state.", "Nd is calculated as trivalent, with its 4f electrons held in the core, so their moment and levels are left out. Its PAW file is pslibrary's, regenerated with an added f projector that was set by agreement with VASP.", "The gap in r²SCAN is typically 20 to 30% too narrow, by our tests."], "structure": {"cell": {"a": 7.895, "c": 13.629}, "sites": [["Ba", "4a", 0, 0, 0.25], ["Nd", "8h", 0.1621, 0.6621, 0], ["Zn", "4b", 0, 0.5, 0.25], ["S", "4c", 0, 0, 0], ["S", "16l", 0.1488, 0.6488, 0.3655]], "relaxed_in": "r²SCAN", "starting_structure": "a measured one from the Crystallography Open Database"}, "values": {"conductivity_W_per_m_K": 1.4, "conductivity_by_axis_W_per_m_K": {"a": 1.4, "b": 1.4, "c": 1.4}, "isotopically_pure_conductivity_W_per_m_K": 1.4, "conductivity_in_100_nm_grains_W_per_m_K": 1.1, "conductivity_by_axis_within_one_100_nm_grain_W_per_m_K": {"a": 1.1, "b": 1.1, "c": 1.1}, "frequency_below_which_heat_is_carried_in_100_nm_grains_cm-1": {"50%": 48, "90%": 146}, "percent_of_heat_by_the_lowest_three_branches_in_100_nm_grains": 63, "lattice_thermal_diffusivity_mm2_per_s": 0.86, "isochoric_heat_capacity_MJ_per_m3_K": 1.64, "heat_carriers": {"median_free_path_nm": 20, "median_speed_km_per_s": 2.4, "median_lifetime_ps": 6.7, "percent_of_heat_capacity_that_carries_half_the_heat": 0.51}, "frequency_below_which_heat_is_carried_cm-1": {"50%": 40, "90%": 127}, "percent_of_heat_by_frequency_cm-1": {"0 to 20": 10, "20 to 40": 38, "40 to 60": 24, "60 to 80": 5, "80 to 100": 7, "100 to 120": 5, "120 to 140": 3, "140 to 160": 3, "160 to 180": 1, "over 180": 4}, "percent_of_heat_by_branch": {"1": 21, "2": 25, "3": 26, "4": 1, "5": 0, "6": 0, "7 to 54": 26}, "modes_that_carry_the_most_heat": [{"branch": 2, "at": "q = (1/7, 0, 0)", "equivalent_wavevectors": 4, "frequency_cm-1": 17, "speed_km_per_s": 2.8, "lifetime_ps": 54, "percent_of_heat": 5.8}, {"branch": 3, "at": "q = (1/7, 0, 0)", "equivalent_wavevectors": 4, "frequency_cm-1": 27, "speed_km_per_s": 4.4, "lifetime_ps": 19, "percent_of_heat": 5.2}, {"branch": 3, "at": "q = (0, 0, 1/5)", "equivalent_wavevectors": 2, "frequency_cm-1": 24, "speed_km_per_s": 4.8, "lifetime_ps": 42, "percent_of_heat": 5.0}, {"branch": 1, "at": "q = (1/7, 0, 1/5)", "equivalent_wavevectors": 8, "frequency_cm-1": 21, "speed_km_per_s": 2.5, "lifetime_ps": 34, "percent_of_heat": 4.7}, {"branch": 3, "at": "q = (1/7, 0, 1/5)", "equivalent_wavevectors": 8, "frequency_cm-1": 36, "speed_km_per_s": 4.3, "lifetime_ps": 10.0, "percent_of_heat": 4.1}, {"branch": 2, "at": "q = (1/7, 0, 1/5)", "equivalent_wavevectors": 8, "frequency_cm-1": 22, "speed_km_per_s": 2.7, "lifetime_ps": 21, "percent_of_heat": 3.4}, {"branch": 3, "at": "q = (1/7, 1/7, 1/5)", "equivalent_wavevectors": 8, "frequency_cm-1": 46, "speed_km_per_s": 4.2, "lifetime_ps": 7.7, "percent_of_heat": 2.7}, {"branch": 3, "at": "q = (1/7, 1/7, 0)", "equivalent_wavevectors": 4, "frequency_cm-1": 40, "speed_km_per_s": 4.4, "lifetime_ps": 10, "percent_of_heat": 2.3}], "heat_capacity_weighted_anharmonic_linewidth_percent_of_frequency": 3.7, "cubic_forces_at_classical_thermal_displacements_percent_of_harmonic": 18, "four_phonon_percent_of_heat_carrying_phonons_scattering": 8, "tunnelling_percent_of_conductivity": 19}, "ground_state": {"method": "r²SCAN", "program": "our DFT code", "energy_above_hull_meV_per_atom": 14, "magnetic_order_without_4f_moments": "none"}, "notes_on_the_results": {"notes": ["The conductivity would be 8% higher without four-phonon scattering, and unchanged in the relaxation-time approximation.", "Our own correction for the longest sound waves, which phono3py's mesh samples poorly, gives 13% of the conductivity.", "The grains' walls are taken to scatter every phonon. The conductivity in grains includes 0.26 W/(m K) of tunnelling, which was calculated again with the walls' scattering added to the modes' widths. The values by axis within one grain include tunnelling.", "Tunnelling isn't calculated again for the mean values without four-phonon scattering and with one isotope of each element, but is held at 0.26 W/(m K).", "By the fitted force constants, the lowest optical mode at Γ is 63 cm⁻¹, moving the atoms mostly along c, with 90% of its kinetic energy on Ba; and the lowest mode of the waves that double the cell, at the zone-boundary point q = (0, 0, 1), is 49 cm⁻¹, moving the atoms mostly perpendicular to c, with 62% of its kinetic energy on Nd, 20% on S (16% on S2) and 10% on Zn. A mode can be low because its atoms are heavy, so these shares needn't show which atom is held most loosely.", "A separate calculation of its harmonic spectrum, by frozen waves, found no imaginary mode at its own wavevectors."]}, "run_times": {"this_property": ["Drawing of randomly displaced supercells: 1 s on 4 vCPUs (AMD EPYC).", "Our DFT code, r²SCAN single point, 70 runs: from 7 s (54 atoms, 4 k-points) to 57 s (90 atoms, 12 k-points) on 16 vCPUs (AMD EPYC), summing to 21 min.", "Our DFT code, r²SCAN DFPT permittivity and Born charges with their ground state (18 atoms, 32 k-points, 32-point k-mesh for the field's response in a reduced basis): 2.2 min on 16 vCPUs (AMD EPYC).", "phono3py and FourPhonon, phonon Boltzmann transport with three-phonon scattering and randomly sampled four-phonon processes, after a fit of force constants to given forces (18 atoms, 490 three-phonon q-points): 4.5 min on 16 vCPUs (AMD EPYC).", "Together these used 7.3 vCPU-hours."]}}